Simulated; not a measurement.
{"material": "GaN with Ca on 25% of the cation sites and Ta on 12.5% of the cation sites, stress-free", "wanted": "its permittivity, stiffness and piezoelectric constants", "series": ["GaN with 12 X on cation sites and 6 Ta on cation sites, in a cell of 48 formula units, stress-free: the element X changes", "GaN with 12 Ca on cation sites and 6 X on cation sites, in a cell of 48 formula units, stress-free: the element X changes", "GaN with 2n Ca on cation sites and n Ta on cation sites, in a cell of 48 formula units, stress-free: the number n changes"], "method": "Plane-wave PAW DFT in our DFT code, at 0 K, in a neutral periodic cell of 48 formula units, Ga30Ca12Ta6N48, with a smooth cutoff centred at 570 eV (510 in HSE06). Structures were searched with the learned potential PET-MAD, and relaxed on the forces of r²SCAN+rVV10. The cations are in one fixed quasi-random arrangement. The cell's a and c are relaxed, and it keeps its hexagonal shape. Values in r²SCAN, PBEsol, LDA and HSE06 are each relaxed again in that functional, on its own lattice. Gaps are between the last filled and the first empty level on four k-points that include Γ, after a search for lower electronic states. Optical permittivities and Born charges are by perturbation theory, on k-points that our DFT code refines. The ions' harmonic response, the stiffness and the Berry phases are by finite differences on a shifted 2×2×2 k-mesh, and in HSE06 on those four points.", "definitions": "Permittivities are relative and at fixed strain, stiffnesses are at fixed field, and piezoelectric constants are the proper ones. All are those of one domain, with no part from moving walls, hopping defects or a change of phase. Axis 3 is c, from a cation to the anion that it bonds along c, and the tensors are averaged about it. d33f = e33/C33 and e31f = e31 − e33·C13/C33 are a clamped film's, kt² = e33²/(e33² + ε₀·ε33·C33), and the sound speed is the longitudinal one at open circuit. The effective polar frequency is that at which one vibration with all the Born charges' strength would give the ions' part of the permittivity. The shifts are means along axis 3, for a field or a strain along it, and linearity is tested only there. Coordinations are Hoppe's effective ones.", "known_errors": ["Mean errors of r²SCAN+rVV10 against measurements at room temperature, with marks that were set beforehand: undoped wurtzites' stiffness, 5% on 15 values (mark 10%); undoped wurtzites' piezoelectric constants, 17% on 6 values (mark 20%); undoped wurtzites' static permittivity, 8% on 5 values (mark 15%); d33 in wurtzite alloys other than AlScN, 57% on 4 values (mark 30%), which misses; their gain in d33, 37% on 6 changes with doping (mark 50%); wurtzites' optical permittivity, 12% on 11 values (mark 10%) and 37% on 5 changes with doping (mark 50%), which misses.", "For GaN alone, the sizes were off by these amounts: static permittivity +0 to +1% (2 values); stiffness −2 to +5% (5 values); optical permittivity +1% (1 value).", "Most alloys' measured values are films' or resonators', and laboratories differ by up to about half, so that error may not all be the method's. Strained films, GaN's piezoelectric constants and hosts other than AlN, GaN and ZnO weren't checked against measurements.", "Against denser k-meshes, in three alloys, the semilocal permittivities, stiffnesses and e33 moved by 0.2% at most, and the shears' e by under 2%.", "In 8 polar cells VASP, along our DFT code's patterns of shifts, differed on average by 12.6% in the ions' part of ε33, 1.2% in e33 and 0.3% in C33.", "In 12 nitride alloys, the standard deviation between two or three quasi-random arrangements was 0 to 8% in e33, 1 to 12% in d33f and 0 to 5% in ε33."], "doubts": ["Some of these results are doubtful; see the notes after them."], "phases": {"wurtzite": {"static_permittivity_33": {"r²SCAN+rVV10": 14.35, "r²SCAN": 14.83, "PBEsol": 14.99, "LDA": 14.34, "HSE06": 14.89}, "static_permittivity_11": {"r²SCAN+rVV10": 12.16, "r²SCAN": 12.04, "PBEsol": 12.67, "LDA": 12.51, "HSE06": 11.6}, "optical_permittivity_33": {"r²SCAN+rVV10": 5.85, "r²SCAN": 5.79, "PBEsol": 6.42, "LDA": 6.38, "HSE06": 5.35}, "optical_permittivity_11": {"r²SCAN+rVV10": 5.86, "r²SCAN": 5.82, "PBEsol": 6.42, "LDA": 6.35, "HSE06": 5.39}, "e33_C_per_m2": {"r²SCAN+rVV10": 0.27, "r²SCAN": 0.06, "PBEsol": 0.43, "LDA": 0.57, "HSE06": 0.02}, "e31_C_per_m2": {"r²SCAN+rVV10": -0.7, "r²SCAN": -0.63, "PBEsol": -0.62, "LDA": -0.75, "HSE06": -0.69}, "e15_C_per_m2": {"r²SCAN+rVV10": -0.43, "r²SCAN": -0.36, "PBEsol": -0.37, "LDA": -0.45, "HSE06": -0.33}, "d33_pm_per_V": {"r²SCAN+rVV10": 6.3, "r²SCAN": 4.1, "PBEsol": 7.4, "LDA": 8.9, "HSE06": 3.6}, "d31_pm_per_V": {"r²SCAN+rVV10": -4.1, "r²SCAN": -3.2, "PBEsol": -4.2, "LDA": -5.0, "HSE06": -3.2}, "d15_pm_per_V": {"r²SCAN+rVV10": -10.2, "r²SCAN": -8.2, "PBEsol": -8.6, "LDA": -10.3, "HSE06": -7.1}, "d33f_pm_per_V": {"r²SCAN+rVV10": 1.76, "r²SCAN": 0.41, "PBEsol": 2.76, "LDA": 3.59, "HSE06": 0.12}, "e31f_C_per_m2": {"r²SCAN+rVV10": -0.85, "r²SCAN": -0.67, "PBEsol": -0.86, "LDA": -1.06, "HSE06": -0.7}, "thickness_coupling_kt2_percent": {"r²SCAN+rVV10": 0.4, "r²SCAN": 0.0, "PBEsol": 0.9, "LDA": 1.6, "HSE06": 0.0}, "C33_GPa": {"r²SCAN+rVV10": 154, "r²SCAN": 152, "PBEsol": 157, "LDA": 160, "HSE06": 156}, "C11_GPa": {"r²SCAN+rVV10": 206, "r²SCAN": 210, "PBEsol": 202, "LDA": 206, "HSE06": 215}, "C12_GPa": {"r²SCAN+rVV10": 98, "r²SCAN": 99, "PBEsol": 97, "LDA": 98, "HSE06": 97}, "C13_GPa": {"r²SCAN+rVV10": 85, "r²SCAN": 87, "PBEsol": 86, "LDA": 85, "HSE06": 85}, "C44_GPa": {"r²SCAN+rVV10": 43, "r²SCAN": 44, "PBEsol": 43, "LDA": 44, "HSE06": 46}, "sound_speed_along_c_km_per_s": {"r²SCAN+rVV10": 5.21, "r²SCAN": 5.2, "PBEsol": 5.27, "LDA": 5.26, "HSE06": 5.27}, "gap_eV": {"r²SCAN+rVV10": 1.51, "r²SCAN": 1.52, "PBEsol": 1.14, "LDA": 1.29, "HSE06": 2.35}, "lattice_constants_A": {"r²SCAN+rVV10": [3.354, 5.404], "r²SCAN": [3.362, 5.43], "PBEsol": [3.357, 5.401], "LDA": [3.326, 5.338], "HSE06": [3.362, 5.435]}, "what_explains_them_in_r²SCAN+rVV10": {"c_over_a": 1.611, "mean_u": 0.3837, "least_and_most_buckling_of_a_column_A": [-0.01, 0.83], "volume_per_cation_site_A3": 26.33, "density_g_per_cm3": 5.691, "by_element": {"Ga": {"coordination": 3.7, "bond_A": 1.959, "bader_charge_e": 1.62, "born_charge_11_33_e": [2.78, 2.72], "shift_against_N_pm_per_MV_per_cm": 0.49, "shift_against_N_pm_per_percent_of_strain": -0.19}, "Ta": {"coordination": 3.9, "bond_A": 1.952, "bader_charge_e": 2.47, "born_charge_11_33_e": [3.82, 3.88], "shift_against_N_pm_per_MV_per_cm": 0.2, "shift_against_N_pm_per_percent_of_strain": 1.29}, "Ca": {"coordination": 4.0, "bond_A": 2.27, "bader_charge_e": 1.45, "born_charge_11_33_e": [2.14, 2.32], "shift_against_N_pm_per_MV_per_cm": 0.43, "shift_against_N_pm_per_percent_of_strain": 2.43}, "N": {"coordination": 3.4, "bond_A": 1.987, "bader_charge_e": -1.68, "born_charge_11_33_e": [-2.75, -2.77]}}, "largest_shear_stress_that_the_held_shape_leaves_GPa": 0.6, "effective_polar_frequency_11_33_per_cm": [452, 390], "ions'_part_of_the_permittivity_33": {"linear": 8.5, "between fields of ±1 MV/cm": 8.51}, "with_the_ions_clamped": {"e33_C_per_m2": -0.76, "C33_GPa": 336}, "ions'_part_of_e33_C_per_m2": {"linear": 1.03, "between strains of ±0.5%": 1.0}}}}, "changes": {"from": "GaN, stress-free", "the wurtzite phase's static permittivity along c": {"r²SCAN+rVV10": 3.81, "r²SCAN": 4.2, "PBEsol": 3.8, "LDA": 3.64, "HSE06": 4.61, "methods_agree_on_the_sign": "yes"}, "the wurtzite phase's e33, in C/m²": {"r²SCAN+rVV10": -0.52, "r²SCAN": -0.67, "PBEsol": -0.32, "LDA": -0.24, "HSE06": -0.75, "methods_agree_on_the_sign": "yes"}, "the wurtzite phase's d33 with its plane clamped, in pm/V": {"r²SCAN+rVV10": -0.2, "r²SCAN": -1.41, "PBEsol": 0.8, "LDA": 1.61, "HSE06": -1.8, "methods_agree_on_the_sign": "no"}, "the wurtzite phase's thickness coupling kt², in %": {"r²SCAN+rVV10": -1.2, "r²SCAN": -1.4, "PBEsol": -0.6, "LDA": -0.1, "HSE06": -1.6, "methods_agree_on_the_sign": "too close to tell"}, "the wurtzite phase's C33, in GPa": {"r²SCAN+rVV10": -250, "r²SCAN": -247, "PBEsol": -225, "LDA": -249, "HSE06": -245, "methods_agree_on_the_sign": "yes"}}, "r²SCAN+rVV10_structure_of_the_wurtzite_phase": {"cell_A": [[10.063, 0.0, 0.0], [0.0, 11.619, 0.0], [0.0, 0.0, 10.807]], "fractional_positions": {"Ga": "0.9978 0.0102 0.9708; 0.1655 0.2468 0.9860; 0.9882 0.0014 0.5060; 0.1564 0.2573 0.4975; 0.9931 0.1695 0.7467; 0.1592 0.4174 0.7614; 0.9940 0.6683 0.2648; 0.1648 0.9231 0.2624; 0.9925 0.4842 0.5114; 0.9808 0.6585 0.7404; 0.1585 0.9295 0.7552; 0.3396 0.1711 0.2661; 0.5119 0.4162 0.2590; 0.5121 0.2519 0.4921; 0.3395 0.4996 0.0011; 0.5086 0.7408 0.9421; 0.5086 0.9276 0.2799; 0.5018 0.9207 0.7539; 0.8255 0.2465 0.9815; 0.6666 0.1595 0.2635; 0.6721 0.0031 0.5081; 0.8320 0.2506 0.5048; 0.6733 0.1594 0.7474; 0.8279 0.4120 0.7505; 0.6601 0.5014 0.9955; 0.8268 0.9209 0.2676; 0.6856 0.4911 0.5045; 0.8343 0.7534 0.5032; 0.6797 0.6592 0.7517; 0.8357 0.9198 0.7482", "Ta": "0.0011 0.1529 0.2429; 0.1561 0.7519 0.4945; 0.3291 0.1657 0.7355; 0.3353 0.6739 0.2596; 0.3172 0.6688 0.7591; 0.6738 0.6698 0.2543", "Ca": "0.1630 0.4132 0.2318; 0.9951 0.5008 0.9816; 0.1622 0.7626 0.0111; 0.3355 0.0074 0.0135; 0.5019 0.2539 0.0063; 0.3300 0.0088 0.4842; 0.5068 0.4163 0.7528; 0.3286 0.4786 0.4953; 0.5168 0.7441 0.5100; 0.6717 0.9967 0.0034; 0.8326 0.4121 0.2448; 0.8500 0.7512 0.9960", "N": "0.9975 0.9903 0.1953; 0.1662 0.2142 0.1721; 0.9987 0.1593 0.4305; 0.1341 0.4067 0.4394; 0.9990 0.0079 0.6837; 0.1598 0.2515 0.6851; 0.9987 0.1775 0.9303; 0.1889 0.4059 0.9434; 0.9949 0.5314 0.1857; 0.1686 0.7567 0.2294; 0.9950 0.6633 0.4553; 0.1338 0.9081 0.4414; 0.9962 0.4917 0.6963; 0.1701 0.7653 0.6747; 0.0226 0.6720 0.9003; 0.1554 0.9380 0.9276; 0.3348 0.0015 0.2392; 0.5062 0.2493 0.2191; 0.3300 0.2046 0.4418; 0.5335 0.4121 0.4388; 0.3311 0.9996 0.7027; 0.5006 0.2256 0.6765; 0.3198 0.1786 0.9073; 0.4979 0.4353 0.9580; 0.3549 0.5173 0.2033; 0.5029 0.7566 0.2328; 0.3172 0.6721 0.4384; 0.5226 0.9243 0.4534; 0.3059 0.5157 0.7052; 0.4919 0.7346 0.7209; 0.3401 0.6592 0.9397; 0.4951 0.8982 0.9273; 0.6668 0.9998 0.2174; 0.8392 0.2175 0.1766; 0.6768 0.1656 0.4462; 0.8378 0.4075 0.4561; 0.6686 0.9954 0.6901; 0.8339 0.2470 0.6856; 0.6764 0.1709 0.9189; 0.8044 0.4058 0.9318; 0.6524 0.5185 0.1842; 0.8331 0.7599 0.2163; 0.6986 0.6497 0.4290; 0.8339 0.9168 0.4494; 0.6902 0.5102 0.6805; 0.8277 0.7543 0.6830; 0.6666 0.6562 0.9303; 0.8523 0.9273 0.9196"}}, "notes_on_the_results": {"doubts": ["The methods disagree widely on the wurtzite phase's d33 with its plane clamped, in pm/V: from 0.12 to 3.59."]}, "run_times": ["one phase's search with PET-MAD, and its r²SCAN+rVV10 relaxations in our DFT code, 2 runs (96 atoms): 116 to 170 s each on 8 vCPUs (AMD EPYC).", "r²SCAN+rVV10 relaxations and responses to fields and strains, for 1 phase, in our DFT code (96 atoms): 150 s on one H200.", "the phases relaxed again in r²SCAN, in our DFT code, with steps from PET-MAD (96 atoms): 59 s on 8 vCPUs (AMD EPYC).", "r²SCAN relaxations and responses to fields and strains, for 1 phase, in our DFT code (96 atoms): 102 s on one H200.", "the phases relaxed again in PBEsol, in our DFT code, with steps from PET-MAD (96 atoms): 90 s on 8 vCPUs (AMD EPYC).", "PBEsol relaxations and responses to fields and strains, for 1 phase, in our DFT code (96 atoms): 85 s on one H200.", "the phases relaxed again in LDA, in our DFT code, with steps from PET-MAD (96 atoms): 76 s on 8 vCPUs (AMD EPYC).", "LDA relaxations and responses to fields and strains, for 1 phase, in our DFT code (96 atoms): 86 s on one H200.", "HSE06 relaxations and responses to fields and strains, for 1 phase, in our DFT code (96 atoms): 274 s on one H200."]}